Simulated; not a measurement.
{"what": "the Si 2p and O 1s XPS lines at a defect", "defect": "a dangling bond on Si, backed by three Si (a centre of the Pb family)", "place": "1.6 Å into the Si from interface 1, Si(111) under SiO₂", "stack": "SiO₂ on Si(111) (model 2)", "series": ["XPS lines: the dangling bonds of one stack, in a stack of SiO₂ on Si(111) (model 2)"], "model": "The clean cell has 271 atoms and is 11.5 × 13.3 Å in the plane. It repeats 19 Å of Si and 11 Å of amorphous SiO₂, with no vacuum. In the plane the Si has r²SCAN's lattice constant (a = 5.444 Å). The film is one small, fully bonded network of about 2.3 g/cm³, which stands in for the glass. The channel's atoms with one, two and three bonds to O number 7, 0 and 4 at interface 1, and 10, 0 and 1 at interface 2. The cell is one of 48 networks that were annealed by switching bonds under a model of springs, with four H atoms on chosen sorts of site. The learned potential PET-MAD relaxed the lowest, and r²SCAN chose among eight for a low energy, a clean gap, a small field in the channel and a usual density. The cell was aged until 47 anneals and pushes with PET-MAD proposed nothing that r²SCAN put 0.01 eV lower. r²SCAN then relaxed its atoms and its period. A real interface has many local structures, and this is only one.", "method": "XPS binding energies by ΔSCF in VASP 6.6.1, with plane waves to 420 eV and PAW potentials, in the screened hybrid HSE06, the meta-GGA r²SCAN and the GGA PBEsol, each self-consistent. A binding energy is the total energy with one core electron taken from one atom, less the ground state's, with the atoms held. The valence electrons relax about the hole. The hole is spherical and has no spin, and the other core electrons are frozen, so there are no multiplets, spin–orbit splittings, satellites or widths. The structures were relaxed beforehand in our DFT code's HSE06. The runs have the one k-point (¼, ¼, ¼). The electron leaves the cell, and the hole's periodic images are removed by this study's own solution of Komsa and Pasquarello's model, with the layers' calculated optical permittivities. That leaves a lone hole at its nearest interface, with the thick layer on each side going on for ever, and with any layer of under 8.5 Å between them as it is. No layer has free carriers. The defect has the lowest form that a search found near its site, from starts that were built by rule or proposed by learned potentials. It's named as it was built, and its bonds show what it became. Only a few of the added and near atoms have a hole. Most near ones were picked for a bond to an added atom or for the largest change of their potential in our DFT code, so they aren't typical. Each charge has the spin that a search for lower electronic states found in our DFT code, and keeps it with the hole. Of the charges that stayed at the defect, those given are up to three that HSE06 has lowest as the Fermi level crosses the gap of Si, with the one at its top, and the neutral one of a bare O vacancy. None under −4 was tried, and those over +4 only for some impurities and added protons. The defect's own images are removed by that model too, with static permittivities, and its cell is lined up with the clean stack at the far atoms. The PAW files are H, O and Si_GW. VASP's warning from BRMIX comes once, as a charged cell's run starts from neutral atoms' densities, and is harmless there. Where mixing didn't settle, a run went on by direct minimisation, and any error from FEXCP is that first try's.", "known_errors": "Against measurements, this study's HSE06 values (r²SCAN's at metals) were off on average by 0.32 eV (28.4%) in 55 shifts of atoms at interfaces or defects (with the right sign in 50 of the 51 of 0.3 eV or more), 0.33 eV (12.1%) in 16 shifts between layers (with the right sign in 16 of the 16 of 0.3 eV or more) and 0.42 eV (42% of a typical shift of 1 eV) in 38 lines counted from another element's or from a metal's Fermi level. Our marks are 25% with nine right signs in ten for each of the first two groups, and 0.5 eV for the third. By those, the first misses. Without GeO₂'s values, whose miss led us to change Ge's PAW file, the first group was 0.29 eV (26.6%) off, and the first misses. 49 more measured values have no calculated one. A measured peak's assignment to a bonding is itself often inferred, and some were measured on another shell, as Ga's and Ge's 3d. Of the shifts in the first two groups, Si's 36 were 0.20 eV (10.8%) off; O's 12 were 0.50 eV (32.1%) off. As a test of the frozen core, HSE06's shifts between gas molecules were set against all-electron ΔSCF in PySCF: Si 2p was, on average over 5 shifts, 0.26 eV (12%) too large; O 1s was, on average over 15 shifts, 0.02 eV (1%) off. In r²SCAN, a cell of twice the area moved six shifts in three clean stacks by up to 0.04 eV (4% of a shift of 1 eV), and a 4 × 4 mesh of k-points by up to 0.01. A shift between two layers includes this model's interface dipole. Its error can only be judged from the band offsets, which have the functional's own error too. In our DFT code's HSE06 its barrier for holes from Si into amorphous SiO₂, as a mean over its interfaces, is 0.78 eV (17%) under the median of 4 laboratories' measurements. Over this study's defects the size checks average 0.02, 0.03 and 0.07 eV at charges 0, ±1 and ±2 (about 9, 3 and 6% of the initial-state changes), though far-reaching forms have none. At ±3 and ±4, where few have one, the correction for the defect's images averages 0.4 eV (25%). No higher charge has one, so those are the least sure. ", "notes": ["An unpaired electron splits the lines of the atoms that it lies on, and the values are of the mean.", "No value is given where it wasn't run, as r²SCAN's hole had drawn electrons into an empty level. That is so in HSE06 for Si137 in charge +1 and Si137 in charge 0.", "No value is given where the hole pulls an empty level under the filled ones, and draws electrons into it, which sudden photoemission need not do. That is so in r²SCAN and PBEsol for Si137 in charge +1 and Si137 in charge 0, and in PBEsol for O214 in charge +1.", "No value is given where the far atoms' levels don't move as a lone hole would move them, so that its images can't be removed. That is so in r²SCAN for O214 in charge +1."], "conventions": "A shift is positive where the binding energy is higher, and counts from a layer's mean line in the clean stack: Si 2p from that of the Si and O 1s from that of the amorphous SiO₂. A mean line is that of the layer's regular inner atoms, with their mean initial state and the mean screening of up to three of them. A shift's initial-state part is that of the core's Kohn–Sham level in the ground state, and its final-state part is the rest, which comes from how the hole is screened. Each binding energy is calculated as a difference from the same line in a gas, and put on an absolute scale by the measured Si 2p at 107.3 eV in SiH₄ (as given in Ozaki, arXiv:1607.05544, 2016) and O 1s at 539.9 eV in H₂O (as given in Huang, J. Chem. Theory Comput., 20, 7990, 2024). A shift uses no measured value. The valence edge of Si is its bulk's, at the layer's middle in the clean stack, in each functional's own bands, and a crystal's includes spin–orbit coupling. Its distance from this cell's last filled level is our DFT code's, with r²SCAN's for PBEsol. A measurement from the Fermi level is higher by that level's height over the edge. An IAO charge is an atom's charge in our DFT code's intrinsic atomic orbitals, in HSE06, without the hole. Atoms keep their numbers in the clean stack. A depth counts from the plane that divides two layers, which an interface's own atoms can lie on either side of. Both interfaces are Si(111) under SiO₂. Added atoms follow the last. A change is an atom's binding energy with the defect, less its own in the clean stack. Places in Å count from the defect's centre, with z across the layers. A size check is what a cell of twice the area, relaxed again, would add to a line's initial-state part, going by the potential at that atom in our DFT code's HSE06. The values don't include it.", "mean_lines_of_the_clean_stack": [{"line": "Si 2p", "layer": "Si", "inner_atoms": 96, "of_which_a_hole_counts_in_the_mean": 1, "shift_eV": "the zero", "Si 2p binding energy from the valence edge of Si, eV": {"HSE06": 99.16, "r²SCAN": 99.3, "PBEsol": 99.62}, "standard_deviation_of_their_initial_state_shifts_in_PBEsol_eV": 0.06, "slope_of_the_layer's_initial_state_shifts_along_z_in_PBEsol_eV_per_nm": 0.0, "part of the line that is screening by the other layers, in the continuum model, eV": 0.02}, {"line": "Si 2p", "layer": "amorphous SiO₂", "inner_atoms": 18, "of_which_a_hole_counts_in_the_mean": 3, "shift_eV": {"HSE06": 4.01, "r²SCAN": 4.13, "PBEsol": 3.75}, "Si 2p binding energy from the valence edge of Si, eV": {"HSE06": 103.17, "r²SCAN": 103.43, "PBEsol": 103.37}, "standard_deviation_of_their_initial_state_shifts_in_PBEsol_eV": 0.16, "slope_of_the_layer's_initial_state_shifts_along_z_in_PBEsol_eV_per_nm": -0.19, "part of the line that is screening by the other layers, in the continuum model, eV": -0.22}, {"line": "O 1s", "layer": "amorphous SiO₂", "inner_atoms": 33, "of_which_a_hole_counts_in_the_mean": 3, "shift_eV": "the zero", "O 1s binding energy from the valence edge of Si, eV": {"HSE06": 532.17, "r²SCAN": 532.49, "PBEsol": 532.66}, "standard_deviation_of_their_initial_state_shifts_in_PBEsol_eV": 0.12, "slope_of_the_layer's_initial_state_shifts_along_z_in_PBEsol_eV_per_nm": -0.19, "part of the line that is screening by the other layers, in the continuum model, eV": -0.23}], "the_same_atoms_in_the_clean_stack": [{"atom": "Si137", "place": "1.6 Å into the Si from interface 1", "bonds_angstrom": {"H145": 1.491, "Si131": 2.348, "Si122": 2.357, "Si123": 2.359}, "iao_charge": 0.11, "Si 2p shift, eV": {"HSE06": 0.11, "r²SCAN": 0.13, "PBEsol": 0.07}, "parts_of_PBEsol's_shift_eV": {"initial_state": -0.18, "final_state": 0.25}}, {"atom": "O214", "place": "at interface 1", "bonds_angstrom": {"Si167": 1.614, "Si138": 1.656}, "bond_angles_degrees": [139], "iao_charge": -0.9, "O 1s shift, eV": {"HSE06": -1.0, "r²SCAN": -1.01, "PBEsol": -1.0}, "parts_of_PBEsol's_shift_eV": {"initial_state": 0.0, "final_state": -1.0}}], "with_the_defect": [{"charge": "+1", "net_spin_moment_mu_B": 0, "Fermi levels at which our DFT code's HSE06 has it lowest of the charges that stayed at the defect, in eV over the valence edge of Si where that layer comes nearest, in a gap of 1.13 eV": [0.0, 0.06], "place": "2.0 Å into the Si from interface 1", "atoms_with_a_hole": [{"atom": "Si137", "which": "0.0 Å from the defect's centre", "place": "2.0 Å into the Si from interface 1", "bonds_angstrom": {"Si131": 2.315, "Si122": 2.322, "Si123": 2.324}, "bond_angles_degrees": [117, 117, 122], "iao_charge": 0.28, "size_check_eV": 0.0}, {"atom": "O214", "which": "4.0 Å from the defect's centre", "place": "at interface 1", "bonds_angstrom": {"Si167": 1.621, "Si138": 1.652}, "bond_angles_degrees": [139], "iao_charge": -0.9, "O 1s shift, eV": {"HSE06": -0.66}, "change_eV": {"HSE06": 0.35}, "size_check_eV": 0.0}], "near_atoms_angstrom": {"Si137": [0.0, 0.0, 0.0], "Si131": [1.92, 1.21, -0.45], "Si122": [0.14, -2.31, -0.21], "Si123": [-2.02, 1.13, -0.18], "Si110": [0.06, -2.21, -2.62], "Si111": [-1.92, 1.12, -2.61], "Si119": [1.93, 1.14, -2.79], "Si133": [-1.88, -3.13, 0.65], "Si138": [3.74, 0.07, 0.46], "O234": [-1.76, -2.61, 2.23], "Si143": [-1.82, 3.4, 0.49], "Si139": [1.97, 3.45, 0.27], "O214": [3.44, 0.32, 2.06], "Si102": [-1.87, -1.09, -3.41], "Si134": [-4.01, -0.02, 0.53], "Si140": [2.05, -3.44, 0.7], "Si98": [1.97, -1.11, -3.45]}, "PBEsol's initial-state changes of the near atoms' lines, with no hole, eV": {"Si137 2p": 1.34, "Si131 2p": 0.56, "Si122 2p": 0.57, "Si123 2p": 0.56, "Si110 2p": 0.46, "Si111 2p": 0.44, "Si119 2p": 0.44, "Si133 2p": 0.35, "Si138 2p": 0.37, "O234 1s": 0.31, "Si143 2p": 0.36, "Si139 2p": 0.36, "O214 1s": 0.31, "Si102 2p": 0.3, "Si134 2p": 0.34, "Si140 2p": 0.36, "Si98 2p": 0.31}}, {"charge": "0", "net_spin_moment_mu_B": 1, "hirshfeld_spins_in_dft's_HSE06": {"Si137": 0.59}, "Fermi levels at which our DFT code's HSE06 has it lowest of the charges that stayed at the defect, in eV over the valence edge of Si where that layer comes nearest, in a gap of 1.13 eV": [0.06, 0.93], "place": "1.6 Å into the Si from interface 1", "atoms_with_a_hole": [{"atom": "Si137", "which": "0.0 Å from the defect's centre", "place": "1.6 Å into the Si from interface 1", "bonds_angstrom": {"Si131": 2.329, "Si122": 2.34, "Si123": 2.341}, "bond_angles_degrees": [111, 111, 115], "iao_charge": -0.01, "size_check_eV": 0.0}, {"atom": "O214", "which": "3.8 Å from the defect's centre", "place": "at interface 1", "bonds_angstrom": {"Si167": 1.614, "Si138": 1.656}, "bond_angles_degrees": [140], "iao_charge": -0.9, "O 1s shift, eV": {"HSE06": -1.01, "r²SCAN": -1.02, "PBEsol": -1.02}, "parts_of_PBEsol's_shift_eV": {"initial_state": 0.0, "final_state": -1.02}, "change_eV": {"HSE06": 0.0, "r²SCAN": -0.01, "PBEsol": -0.01}, "parts_of_PBEsol's_change_eV": {"initial_state": 0.0, "final_state": -0.01}, "size_check_eV": 0.0}], "near_atoms_angstrom": {"Si137": [0.0, 0.0, 0.0], "Si131": [1.85, 1.16, -0.82], "Si122": [0.11, -2.26, -0.6], "Si123": [-2.0, 1.08, -0.56], "Si133": [-1.89, -3.14, 0.25], "O234": [-1.8, -2.65, 1.83], "Si138": [3.7, 0.07, 0.05], "Si111": [-1.97, 1.1, -2.96], "Si110": [0.03, -2.25, -2.98], "Si143": [-1.85, 3.35, 0.09], "O214": [3.43, 0.31, 1.67], "Si119": [1.89, 1.13, -3.15], "Si139": [1.95, 3.4, -0.13], "Si140": [1.99, -3.44, 0.29], "Si134": [-4.02, -0.01, 0.13], "O257": [1.93, 3.48, 1.5], "O198": [-1.72, 3.52, 1.73]}, "PBEsol's initial-state changes of the near atoms' lines, with no hole, eV": {"Si137 2p": 0.16, "Si131 2p": 0.02, "Si122 2p": 0.03, "Si123 2p": 0.04, "Si133 2p": 0.0, "O234 1s": 0.0, "Si138 2p": 0.0, "Si111 2p": 0.01, "Si110 2p": 0.01, "Si143 2p": 0.0, "O214 1s": 0.0, "Si119 2p": 0.01, "Si139 2p": 0.0, "Si140 2p": 0.0, "Si134 2p": 0.0, "O257 1s": 0.0, "O198 1s": 0.0}}, {"charge": "−1", "net_spin_moment_mu_B": 0, "Fermi levels at which our DFT code's HSE06 has it lowest of the charges that stayed at the defect, in eV over the valence edge of Si where that layer comes nearest, in a gap of 1.13 eV": [0.94, 1.13], "place": "1.2 Å into the Si from interface 1", "atoms_with_a_hole": [{"atom": "Si137", "which": "0.0 Å from the defect's centre", "place": "1.2 Å into the Si from interface 1", "bonds_angstrom": {"Si131": 2.368, "Si122": 2.377, "Si123": 2.38}, "bond_angles_degrees": [99, 100, 103], "iao_charge": -0.26, "Si 2p shift, eV": {"HSE06": -1.41, "r²SCAN": -1.38, "PBEsol": -1.23}, "parts_of_PBEsol's_shift_eV": {"initial_state": -1.23, "final_state": 0.0}, "change_eV": {"HSE06": -1.52, "r²SCAN": -1.51, "PBEsol": -1.3}, "parts_of_PBEsol's_change_eV": {"initial_state": -1.05, "final_state": -0.25}, "size_check_eV": 0.0}, {"atom": "O214", "which": "3.7 Å from the defect's centre", "place": "at interface 1", "bonds_angstrom": {"Si167": 1.608, "Si138": 1.659}, "bond_angles_degrees": [140], "iao_charge": -0.9, "O 1s shift, eV": {"HSE06": -1.44, "r²SCAN": -1.43, "PBEsol": -1.37}, "parts_of_PBEsol's_shift_eV": {"initial_state": -0.36, "final_state": -1.01}, "change_eV": {"HSE06": -0.44, "r²SCAN": -0.42, "PBEsol": -0.37}, "parts_of_PBEsol's_change_eV": {"initial_state": -0.36, "final_state": -0.01}, "size_check_eV": 0.0}], "near_atoms_angstrom": {"Si137": [0.0, 0.0, 0.0], "Si131": [1.7, 1.07, -1.25], "Si122": [0.08, -2.13, -1.05], "Si123": [-1.91, 1.0, -1.0], "O234": [-1.84, -2.69, 1.35], "O214": [3.44, 0.31, 1.18], "Si133": [-1.89, -3.14, -0.26], "Si138": [3.65, 0.08, -0.45], "Si143": [-1.87, 3.29, -0.41], "Si139": [1.91, 3.33, -0.63], "Si140": [1.93, -3.43, -0.21], "Si134": [-4.01, -0.01, -0.36], "O257": [1.91, 3.47, 1.0], "Si111": [-1.99, 1.08, -3.4], "Si110": [0.0, -2.25, -3.42], "O198": [-1.74, 3.51, 1.24], "Si119": [1.85, 1.11, -3.57]}, "PBEsol's initial-state changes of the near atoms' lines, with no hole, eV": {"Si137 2p": -1.05, "Si131 2p": -0.48, "Si122 2p": -0.51, "Si123 2p": -0.49, "O234 1s": -0.36, "O214 1s": -0.36, "Si133 2p": -0.38, "Si138 2p": -0.37, "Si143 2p": -0.37, "Si139 2p": -0.36, "Si140 2p": -0.38, "Si134 2p": -0.35, "O257 1s": -0.32, "Si111 2p": -0.39, "Si110 2p": -0.4, "O198 1s": -0.33, "Si119 2p": -0.39}}], "agreement_of_the_functionals_on_the_changes": {"margin": 0.1, "all methods": {"on_each_atom's_sign": {"agree": 2, "disagree": 0, "too_close_to_tell": 1}, "on_each_pair's_order": {"agree": 3, "disagree": 0}}, "r²SCAN against HSE06": {"on_each_atom's_sign": {"agree": 2, "disagree": 0, "too_close_to_tell": 1}, "on_each_pair's_order": {"agree": 3, "disagree": 0}, "mean_difference": 0.00667, "mean_absolute_difference_as_percent_of_the_mean_size": 2.0, "mean_absolute_difference_in_changes_between_atoms_as_percent_of_their_mean_size": 2.0}, "PBEsol against HSE06": {"on_each_atom's_sign": {"agree": 2, "disagree": 0, "too_close_to_tell": 1}, "on_each_pair's_order": {"agree": 3, "disagree": 0}, "mean_difference": 0.0933, "mean_absolute_difference_as_percent_of_the_mean_size": 15.3, "mean_absolute_difference_in_changes_between_atoms_as_percent_of_their_mean_size": 15.1}}, "median minutes for one hole on 32 CPUs, with each functional starting from the last one's orbitals": {"PBEsol": 4.7, "r²SCAN": 6.0, "HSE06": 26.6}, "run_times": ["single points of the ground state in VASP, in PBEsol, then r²SCAN, then HSE06, 4 runs (270 to 271 atoms): 2,353 to 5,834 s each on 32 vCPUs (AMD EPYC, Intel Xeon).", "single points with a core hole in VASP, in PBEsol, then r²SCAN, then HSE06, 13 runs (270 to 271 atoms): 1,439 to 3,896 s each on 32 vCPUs (AMD EPYC, Intel Xeon).", "single points with a core hole in VASP, in PBEsol, then r²SCAN, 2 runs (270 atoms): 1,835 to 1,995 s each on 32 vCPUs (AMD EPYC, Intel Xeon).", "single points with a core hole and no empty bands in VASP, from PBEsol's ground state, in PBEsol, then r²SCAN (270 atoms): 1,139 s on 32 vCPUs (Intel Xeon)."]}